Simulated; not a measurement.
{"series": "The single Shockley stacking fault (3,1) on (0 0 0 1) in 4H-SiC, by free carriers", "what_changes": "the free carriers", "about": "These values are gathered from the members' own records, and the series may have further members that aren't given here. A pair of members is compared in the methods that have both. The methods disagree on it if two put it in opposite orders, each by more than any stated margin, and it's otherwise too close to tell if one is within that margin. Signs are counted likewise. A percentage is null where the mean size is within the margin. Agreement between methods doesn't show that they're right.", "quantities": [{"quantity": "the fault's energy, in mJ/m²", "methods_and_checks": [{"for": ["10×10²⁰ free electrons per cm³", "2×10²⁰ free electrons per cm³", "2×10²⁰ free holes per cm³", "10×10²⁰ free holes per cm³"], "about": "r²SCAN relaxed a member in the DFT code, with plane waves and PAW, and any other functional is a single point on that structure, scaled to its own volume but for HSE06 and TASK. The carriers have a uniform background of opposite charge in place of dopants, in the neutral crystal's lattice. The smearing weakens their binding, and a deep level can draw only on the carriers of this short cell. Against measured intrinsic, I2 and single Shockley faults in 20 semiconductors, the median error was 10% (6 mJ/m²) in r²SCAN, 11% in HSE06, 18% in PBEsol and 29% in LDA. r²SCAN missed by a factor of 1.7 to 4.6 in ZnO, where it was low, and in GaN, InN, BeO, ZnS and ZnSe, where it was high. Other stackings' energies weren't checked. The effect of strain or of carriers hasn't been checked against measurements."}, {"for": ["none"], "about": "r²SCAN relaxed a member in the DFT code, with plane waves and PAW, and any other functional is a single point on that structure, scaled to its own volume but for HSE06 and TASK. Against measured intrinsic, I2 and single Shockley faults in 20 semiconductors, the median error was 10% (6 mJ/m²) in r²SCAN, 11% in HSE06, 18% in PBEsol and 29% in LDA. r²SCAN missed by a factor of 1.7 to 4.6 in ZnO, where it was low, and in GaN, InN, BeO, ZnS and ZnSe, where it was high. Other stackings' energies weren't checked."}], "members": [{"member": "10×10²⁰ free electrons per cm³", "note": "In HSE06 the DFT code warned of excitonic_instability. That is a numerical caution on a cell with little or no gap, and not a finding.", "r2SCAN": -38.6, "HSE06": -44.4, "PBEsol": -33.4, "LDA": -34.0}, {"member": "2×10²⁰ free electrons per cm³", "r2SCAN": -2.6, "HSE06": -5.0, "PBEsol": -0.2, "LDA": -0.1}, {"member": "none", "r2SCAN": 15.0, "HSE06": 14.7, "PBEsol": 17.4, "LDA": 17.8}, {"member": "2×10²⁰ free holes per cm³", "r2SCAN": 14.8, "HSE06": 14.3, "PBEsol": 17.2, "LDA": 17.6}, {"member": "10×10²⁰ free holes per cm³", "note": "In HSE06 the DFT code warned of excitonic_instability. That is a numerical caution on a cell with little or no gap, and not a finding.", "r2SCAN": 14.0, "HSE06": 13.6, "PBEsol": 16.4, "LDA": 16.8}], "agreement": {"margin": 2.0, "all methods": {"on_each_member's_sign": {"agree": 4, "disagree": 0, "too_close_to_tell": 1}, "on_each_pair's_order": {"agree": 7, "disagree": 0, "too_close_to_tell": 3}}, "HSE06 against r2SCAN": {"on_each_member's_sign": {"agree": 5, "disagree": 0}, "on_each_pair's_order": {"agree": 7, "disagree": 0, "too_close_to_tell": 3}, "mean_difference": -1.88, "mean_absolute_difference_as_percent_of_the_mean_size": 11.1, "mean_absolute_difference_in_changes_between_members_as_percent_of_their_mean_size": 10.4}, "PBEsol against r2SCAN": {"on_each_member's_sign": {"agree": 4, "disagree": 0, "too_close_to_tell": 1}, "on_each_pair's_order": {"agree": 7, "disagree": 0, "too_close_to_tell": 3}, "mean_difference": 2.96, "mean_absolute_difference_as_percent_of_the_mean_size": 17.4, "mean_absolute_difference_in_changes_between_members_as_percent_of_their_mean_size": 4.5}, "LDA against r2SCAN": {"on_each_member's_sign": {"agree": 4, "disagree": 0, "too_close_to_tell": 1}, "on_each_pair's_order": {"agree": 7, "disagree": 0, "too_close_to_tell": 3}, "mean_difference": 3.1, "mean_absolute_difference_as_percent_of_the_mean_size": 18.2, "mean_absolute_difference_in_changes_between_members_as_percent_of_their_mean_size": 3.4}}}]}